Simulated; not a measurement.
{"property": "capture of carriers at a defect's level", "host": "α-Al₂O₃", "formula": "Al2O3", "space_group": "R-3c", "defect": "La on a site of Al next to an interstitial Cu", "symbol": "La_Al–Cu_i", "level": "(+3/+2)", "method": "Every value is calculated by DFT, and not measured, in our plane-wave PAW DFT code. Each is under its method's name: the screened hybrid HSE06; DD-r²SCAN, which is r²SCAN with a share of 1/ε∞ = 0.322 of unscreened exact exchange; the middle-range hybrid HISS; or plain r²SCAN, whose gap is too narrow. The cell has 190 sites, on r²SCAN's lattice, with one mean-value k-point and smooth cutoffs centred on 510 eV (HSE06 and HISS) and 540 eV (DD-r²SCAN and r²SCAN). Each charge's start came from a search of many sites, shapes and spins in r²SCAN and HSE06, on an earlier build. HSE06 relaxed those starts. To find two states that a downhill path joins, one charge's structure is then given the other charge and relaxed. Each method relaxed both states at those spins, and followed each along the line through the minima, with closed shells kept unpolarised. Lower electronic states were searched for at both minima's structures, and not at the other points. The points take a looser SCF tolerance than the default, which moved a test's energy by under 0.2 meV. Where the carrier leaves its orbital on the defect, the difference of the two curves is extended as a straight line. Levels have Kumagai and Oba's correction (Phys. Rev. B 89, 195205), and count from that method's own band edges. The ions beyond the cell are added, as a second vibration that a point charge displaces, to the relaxation energies, Huang–Rhys factors, light, barriers and cross-sections. Cross-sections follow Alkauskas, Yan and Van de Walle (Phys. Rev. B 90, 075202), on each method's anharmonic curves. All take HSE06's electron–phonon coupling with the bands within 26 meV of the edge, uncorrected for the cell's charge, and a point charge's Sommerfeld factor at HSE06's harmonic mean mass. That analysis is by our own code. There is no spin–orbit coupling, dispersion term, vibrational entropy or narrowing of the gap by vibrations.", "lab_check": {"result": "This kind missed most of the marks that were set before it was compared with measurements. Only its levels passed. The figures are HSE06's, mostly for Si, Ge and GaN, and no gate oxide or silicon nitride was checked.", "levels": "Passed in HSE06 and DD-r²SCAN, and missed in the other two. 55 of 57 were found, and missed by 0.13 eV on average (10% of the gap), and by up to 0.67. DD-r²SCAN's missed by 0.13, HISS's by 0.18 and r²SCAN's by 0.28. Differences within a host missed by 0.14 eV, which is 90% of their mean size, though those over 0.2 eV had the right sign in 93% of pairs. The only three in oxides (Ga₂O₃ and ZnO) were all about 0.4 eV too shallow (34 to 71% of their depth). HSE06's gaps of GaN and AlN are 8% too narrow, and the other hybrids' 5 to 16% too wide. Oxides' gaps may be further off.", "relaxation_energies": "Missed. 20 were too large by 0.17 eV on average (53% of the measured mean), as an offset and not a factor, and the other hybrids' were larger still. In GaN about 0.07 eV of that comes from how the measured ones are defined. Changes within a host were good to 28%, and those over 0.1 eV had the right sign in 96% of pairs. Ten phonon energies were 37% too low, largely as they leave out the ions beyond the cell.", "light": "Missed. All 16 energies were too low, by 0.45 eV on average (17%; DD-r²SCAN's missed by 12% and HISS's by 11%) and by up to 1.3 in ZnO, though changes over 0.2 eV within a host all had the right sign. Ten widths in GaN were within 11% on average, but their order was unreliable.", "cross_sections": "Missed badly. 30 of 44 got a value. The 16 that release under three times their relaxation energy were off by a median factor of 10, and by up to 10⁵. The other 14 were off by a median factor of about 6,000, and by up to 10¹⁰ or more, nearly all too low, as were all 7 at attractive centres.", "barriers": "Missed. The cross-sections' own had a value for only 11, which missed by 0.02 eV on average, or as much as their size. Of the 16 classical barriers on the curves, 8 were under 0.1 eV, and the rest were 0.12 to 2.3 eV. So a high barrier or a small cross-section here doesn't show that the real capture is slow."}, "known_error": "A random sample, of 69 levels of 25 defects, was repeated in HSE06 in a cell about twice as large, at one k-point. In gaps over 2 eV the levels moved by 0.3% of the gap on average, the relaxation energies by 1.5% of their mean and the barriers by 5% of theirs. In narrower gaps those were 1.3%, 7% and 27%, the last mostly in a few cases. Cross-sections typically moved under twofold, but at worst by over 10⁵ (in Ge). By the later, fuller set of those repeats, about one in nine distances between the minima, and one in seven Huang–Rhys factors, moved by 10% or more. Searching 26 crossings in all coordinates changed their barriers by about 20% of their mean, and lowered 5 by over 0.1 eV. In a small cell, VASP's HSE06 repeated 172 sums of the two relaxation energies to 0.3% of their mean in the wider gaps, and to 0.5% in the narrower. In one more it ended in another electronic state, and was 55% higher. A barrier that rests on an extended curve is rough. Searching 61 defects again, with three times the random moves, found a lower state at 7 of their 183 stable charges (4%).", "definitions": "Q is the mass-weighted distance along the straight line from the higher charge's minimum (x = 0) to the lower's (x = 1). A charge's relaxation energy is its energy at the other's structure above its own minimum. Its phonon energy is from the cell's curvature along Q about that minimum, and its Huang–Rhys factor counts the phonons in its relaxation. A barrier on the curves is the least classical energy at which the two states meet, with the carrier at its band's edge. Tunnelling or a crossing off the line can make a real activation energy far lower, and a repulsive centre's field adds to it. Marcus's is (released − λ)²/4λ, for the mean relaxation energy λ, where the two are within twofold. A capture is inverted if it releases more than the final charge's relaxation energy. Light's energies are vertical ones, between the level and that band's edge. They're given where they lie in the gap and both charges keep the carrier on the defect, and don't show that it glows. A width is at half height, for a Gaussian. It takes one vibration along the line for all those in the cell, and so is narrower than they would give wherever soft and stiff ones both take part. A cross-section is for direct capture by many phonons alone, into one final structure, and is the coefficient over √(3kT/m), with the density-of-states mass. It leaves out capture through excited or hydrogen-like states, other vibrations, Auger capture and light, so a real one can be far larger. The carrier is taken to be in its band, though many oxides trap holes by themselves. A host's atom between the sites, with an empty site beside it, has sometimes just swung aside by about 1 Å, with its bonds whole. A small v is a vacancy.", "notes_with_values_in_HSE06_unless_they_name_another_method": ["Some of these results are doubtful; see the notes after them."], "band_gap_eV": {"HSE06": 8.11, "DD-r²SCAN": 10.15, "HISS": 9.45, "r²SCAN": 7.15}, "level_above_valence_band_eV": {"HSE06": 0.91, "DD-r²SCAN": 1.82, "HISS": 1.24, "r²SCAN": 0.58}, "distance_between_the_minima_u½Å": {"HSE06": 1.3, "DD-r²SCAN": 1.33, "HISS": 1.33, "r²SCAN": 1.26}, "longest_move_of_an_atom_Å": {"HSE06": 0.13, "DD-r²SCAN": 0.12, "HISS": 0.13, "r²SCAN": 0.11}, "part_of_each_relaxation_energy_from_ions_beyond_the_cell_eV": 0.39, "states": [{"charge": 3, "net_spin_μB": 2, "structure_in_HSE06": "One La lies 0.57 Å from a 6-fold site of Al, with 9 O at 2.12 to 2.89 Å. One Cu lies between the sites, with 6 O at 1.87 to 1.93 Å and 2 Al at 2.27 to 2.30 Å. Those two atoms are 4.09 Å apart.", "relaxation_energy_eV": {"HSE06": 1.17, "DD-r²SCAN": 1.3, "HISS": 1.27, "r²SCAN": 1.01}, "phonon_energy_meV": {"HSE06": 64, "DD-r²SCAN": 67, "HISS": 66, "r²SCAN": 61}, "Huang_Rhys_factor": {"HSE06": 16.0, "DD-r²SCAN": 17.0, "HISS": 17.0, "r²SCAN": 14.0}}, {"charge": 2, "net_spin_μB": 1, "structure_in_HSE06": "One La lies 0.54 Å from a 6-fold site of Al, with 9 O at 2.13 to 2.90 Å. One Cu lies between the sites, with 6 O at 1.86 to 2.05 Å and 2 Al at 2.23 to 2.26 Å. Those two atoms are 4.06 Å apart.", "relaxation_energy_eV": {"HSE06": 1.28, "DD-r²SCAN": 1.42, "HISS": 1.38, "r²SCAN": 1.2}, "phonon_energy_meV": {"HSE06": 66, "DD-r²SCAN": 69, "HISS": 68, "r²SCAN": 65}, "Huang_Rhys_factor": {"HSE06": 17.0, "DD-r²SCAN": 18.0, "HISS": 18.0, "r²SCAN": 16.0}}], "electron_capture": {"reaction": "La_Al–Cu_i(+3) + e⁻ → La_Al–Cu_i(+2)", "centre": "attractive", "energy_released_eV": {"HSE06": 7.2, "DD-r²SCAN": 8.33, "HISS": 8.2, "r²SCAN": 6.57}, "barrier_rests_on_an_extended_curve_in": "HSE06, DD-r²SCAN, HISS and r²SCAN", "barrier_on_the_curves_eV": {"HSE06": "over 2.5", "DD-r²SCAN": "over 2.5", "HISS": "over 2.5", "r²SCAN": "over 2.5"}, "Marcus's_barrier_eV": {"HSE06": "over 2.5", "DD-r²SCAN": "over 2.5", "HISS": "over 2.5", "r²SCAN": "over 2.5"}, "emitted_light_eV": {"HSE06": 5.92, "DD-r²SCAN": 6.92, "HISS": 6.82, "r²SCAN": 5.37}, "its_width_at_0_K_eV": {"HSE06": 0.76, "DD-r²SCAN": 0.81, "HISS": 0.8, "r²SCAN": 0.74}, "absorbed_light_that_frees_the_carrier_eV": {"DD-r²SCAN": 9.64}, "doubts_on_the_cross_section": "In HSE06 the capture releases over three times its relaxation energy, where one vibration gives far too little, and other routes usually take over. An attractive centre often captures much faster through its hydrogen-like states.", "direct_multiphonon_cross_section_at_300_K_cm²": {"HSE06": "under 1e-24", "DD-r²SCAN": "under 1e-24", "HISS": "under 1e-24", "r²SCAN": "under 1e-24"}, "in_HSE06": {"coupling_eV_per_u½Å": 0.029, "coupling_taken_at": "La_Al–Cu_i(+2)", "Sommerfeld_factor_at_300_K": 30.0}}, "hole_capture": {"reaction": "La_Al–Cu_i(+2) + h⁺ → La_Al–Cu_i(+3)", "centre": "repulsive", "energy_released_eV": {"HSE06": 0.91, "DD-r²SCAN": 1.82, "HISS": 1.24, "r²SCAN": 0.58}, "barrier_on_the_curves_eV": {"HSE06": 0.02, "DD-r²SCAN": 0.06, "HISS": 0.0, "r²SCAN": 0.06}, "Marcus's_barrier_eV": {"HSE06": 0.02, "DD-r²SCAN": 0.04, "HISS": 0.0, "r²SCAN": 0.06}, "emitted_light_eV": {"DD-r²SCAN": 0.51}, "absorbed_light_that_frees_the_carrier_eV": {"HSE06": 2.2, "DD-r²SCAN": 3.23, "HISS": 2.63, "r²SCAN": 1.78}, "doubts_on_the_cross_section": "The coupling along the line is very weak, as it is where symmetry forbids it, so other vibrations, or a band just past the edge, may carry the capture. A point charge overstates the repulsion of so heavy or weakly screened a carrier.", "direct_multiphonon_cross_section_at_300_K_cm²": {"HSE06": 1.2e-23, "DD-r²SCAN": 7e-24, "HISS": 1.9e-23, "r²SCAN": 4.2e-24}, "its_range_among_the_hybrids_in_decades": 0.4, "in_HSE06": {"coupling_eV_per_u½Å": 0.0009, "coupling_taken_at": "La_Al–Cu_i(+3)", "Sommerfeld_factor_at_300_K": 5.9e-06, "coefficient_at_300_K_cm³_per_s": 9.5e-17, "cross_section_cm²": {"150 K": "under 1e-24", "450 K": 6.1e-23}, "its_activation_energy_near_300_K_eV": 0.11}}, "agreement_between_methods": {"the_level_lies": {"in the gap's lower half": "HSE06, DD-r²SCAN, HISS and r²SCAN"}, "the_lower_barrier_on_the_curves_is": {"the hole's": "HSE06, DD-r²SCAN, HISS and r²SCAN"}, "the_electron's_capture_is": {"inverted": "HSE06, DD-r²SCAN, HISS and r²SCAN"}, "the_hole's_capture_is": {"not inverted": "HSE06, HISS and r²SCAN", "inverted": "DD-r²SCAN"}, "range_of_λ_among_the_hybrids_as_percent_of_its_mean": 10}, "atoms_in_HSE06": {"orbital_that_takes_the_carrier": "By Löwdin's projections at x = 0.5 and one k-point, which can make like atoms differ, it has 47% on Cu1 (mostly d), 14% on O2 (mostly p), 11% on O6 (mostly p), 10% on O3 (mostly p) and 10% on O4 (mostly p), and 1% on the half of the atoms that is furthest from the defect.", "bonds_and_near_distances_that_change_most_Å_from_+3_to_+2": ["O6–Al5 2.162 → 2.010", "O2–Al4 2.114 → 1.973", "O6–Cu1 1.927 → 2.048", "O2–Cu1 1.910 → 2.027", "Al6–O4 2.144 → 2.028", "Al3–O3 2.099 → 2.001"], "columns": "atom | place at x = 0, in Å from the defect's middle | move to x = 1, in Å | moments at x = 0 and 1, in μB | Bader charges likewise", "nearest_atoms": ["La1 | -1.20 0.70 1.50 | 0.01 -0.01 -0.02 | 0.01 0.01 | 2.12 2.12", "Cu1 | 1.20 -0.70 -1.50 | 0.01 0.00 0.00 | 1.02 0.69 | 1.36 1.10", "O1 | -0.34 -0.69 -0.44 | 0.00 0.01 -0.02 | 0.17 0.09 | -1.47 -1.54", "O2 | 0.44 0.69 -2.57 | -0.02 0.10 -0.07 | 0.15 0.02 | -1.53 -1.65", "O3 | 0.38 -2.05 -2.59 | -0.06 -0.05 -0.04 | 0.15 0.04 | -1.54 -1.64", "O4 | 2.05 0.64 -0.42 | 0.07 0.05 0.05 | 0.14 0.03 | -1.55 -1.65", "O5 | 2.78 -0.73 -2.59 | 0.00 -0.02 0.02 | 0.12 0.07 | -1.56 -1.60", "O6 | 1.97 -2.10 -0.41 | 0.02 -0.10 0.08 | 0.13 0.02 | -1.56 -1.67", "O7 | -2.16 2.57 1.79 | 0.01 -0.01 0.00 | 0.00 0.00 | -1.62 -1.62", "O8 | -2.31 -1.10 1.79 | 0.00 0.00 0.00 | 0.00 0.00 | -1.62 -1.63", "O9 | 0.92 0.53 1.92 | 0.01 0.01 -0.01 | 0.00 0.00 | -1.65 -1.65", "Al1 | 1.19 -0.69 -3.77 | -0.03 0.01 0.04 | 0.00 0.00 | 2.58 2.58", "Al2 | 1.37 -0.78 0.79 | 0.01 0.00 -0.04 | 0.00 0.00 | 2.58 2.58", "Al3 | -1.24 -2.07 -3.92 | 0.02 -0.01 0.01 | 0.00 0.00 | 2.59 2.59", "Al4 | 1.22 2.10 -3.93 | -0.03 -0.02 0.03 | 0.01 0.00 | 2.59 2.59", "Al5 | 1.15 -3.53 0.98 | 0.03 0.03 -0.03 | 0.00 0.00 | 2.59 2.59", "Al6 | 3.68 0.68 0.98 | -0.03 0.01 -0.01 | 0.01 0.00 | 2.59 2.59"]}, "curves_in_HSE06": {"columns": "x | Q in u½Å | the cell's energy in eV above its own minimum, of La_Al–Cu_i(+3) | of La_Al–Cu_i(+2). Brackets mark a point that the curve leaves out, as one charge's electrons are changing their state there or before it, and a dash one that wasn't obtained.", "points": ["-1.68 | -2.18 | 2.619 | –", "-1.26 | -1.63 | 1.414 | –", "-0.84 | -1.09 | 0.612 | –", "-0.42 | -0.54 | 0.147 | (1.725)", "0.00 | 0.00 | 0.000 | 0.890", "0.25 | 0.32 | 0.051 | 0.499", "0.50 | 0.65 | 0.199 | 0.221", "0.75 | 0.97 | 0.442 | 0.055", "1.00 | 1.30 | 0.775 | 0.000", "1.40 | 1.81 | (1.425) | 0.140", "1.82 | 2.36 | – | 0.603", "2.25 | 2.92 | – | 1.407", "2.68 | 3.48 | – | 2.612"]}, "host_crystal": {"primitive_cell_Å": ["-4.7596 0.0000 0.0000", "2.3798 -4.1219 0.0000", "-2.3798 1.3740 4.3321"], "supercell_matrix": [[-2, -3, -1], [0, 2, -1], [3, 0, -1]], "nearest_image_Å": 12.7, "means_over_directions_in_r²SCAN": {"optical_permittivity": 3.1, "static_permittivity": 10.1, "mean_longitudinal_optical_phonon_meV": 108}, "masses_of_one_band_and_valley_in_HSE06": {"electron": {"density_of_states": 0.38, "harmonic_mean": 0.38}, "hole": {"density_of_states": 2.1, "harmonic_mean": 0.9}}}, "notes_on_the_results": {"notes_with_values_in_HSE06_unless_they_name_another_method": ["This La_Al–Cu_i(+2) lies 0.18 eV above the lowest that was found at that charge, which is no longer the defect as it's named. The level between the two charges' lowest states is at 0.73 eV from the valence band's edge."]}, "run_times": ["HSE06 relaxation and search for lower electronic states in our DFT code, 3 runs (191 atoms): 24 to 34 s each on one H100.", "HSE06 in our DFT code: both charges' relaxations, the points of both curves, and the searches for lower electronic states (191 atoms): 221 s on one H100.", "HSE06 relaxation of the perfect supercell, and band edges in the primitive cell, in our DFT code (190 atoms): 22 s on one H200.", "HSE06 electron–phonon couplings with the band edges in our DFT code (191 atoms): 147 s on one H100.", "DD-r²SCAN in our DFT code: both charges' relaxations, the points of both curves, and the searches for lower electronic states (191 atoms): 286 s on one H100.", "DD-r²SCAN relaxation of the perfect supercell, and band edges in the primitive cell, in our DFT code (190 atoms): 14 s on one H200.", "HISS in our DFT code: both charges' relaxations, the points of both curves, and the searches for lower electronic states (191 atoms): 247 s on one H100.", "HISS relaxation of the perfect supercell, and band edges in the primitive cell, in our DFT code (190 atoms): 28 s on one H200.", "r²SCAN in our DFT code: both charges' relaxations, the points of both curves, and the searches for lower electronic states (191 atoms): 714 s on 32 vCPUs (Intel Xeon 6975P-C).", "r²SCAN relaxation of the perfect supercell, and band edges in the primitive cell, in our DFT code (190 atoms): 12 s on 32 vCPUs (AMD EPYC)."]}